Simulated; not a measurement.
{"formula": "BaAg2GeSe3S", "space_group": "P1", "property": "Seebeck coefficient against doping and temperature", "of": {"carriers": "electrons"}, "method": {"name": "Boltzmann equation at a constant relaxation time, on r²SCAN's bands with spin–orbit coupling and without rVV10", "program": "The DFT code and BoltzTraP2 26.3.1", "known_error": "In our tests on 18 doped crystals with gaps under 1 eV in r²SCAN, it missed 76 measured coefficients by 24 μV/K in the median, and nine in ten by under 100."}, "notes": ["BoltzTraP2 interpolated the bands from 347 k-points that symmetry leaves distinct, and misses further points near the edges by about 1 meV.", "Each mass is that of one parabolic band with as many electrons and the same conductivity or Seebeck coefficient. Those are of the electrons alone, and count the undoped crystal's own among them.", "The values without an axis are for grains of all orientations side by side. In so low a symmetry the axes are the conductivity's principal ones, which are found anew at each doping and temperature.", "While one sign of carrier conducts, the coefficient depends on how the relaxation time changes with energy, and not on its length. The second set of values has scattering in proportion to the density of states, which in doped crystals missed measurements by more, nearly always falling short, and sometimes had the wrong sign.", "Doping only moves the Fermi level in the static crystal's bands, which is crude at 10²¹ per cm³. Phonon drag and polarons are left out, and whether the crystal can be so doped or so heated isn't calculated.", "The remaining notes are on the crystal's structure and ground state.", "r²SCAN+rVV10 puts Cu's and Ag's filled d levels too high, so such a compound's gap is typically 0.6 to 1.1 eV too narrow, and can close."], "caution": "Some of these results are doubtful; see the notes after them.", "structure": {"cell": {"a": 6.412, "b": 6.456, "c": 6.472, "alpha": 112.32, "beta": 114.46, "gamma": 101.35}, "sites": [["Ag", "1a", 0, 0, 0], ["Ag", "1a", 0.3587, 0.3601, 0.9683], ["Ba", "1a", 0.1812, 0.6716, 0.4926], ["Ge", "1a", 0.6652, 0.178, 0.4909], ["Se", "1a", 0.0225, 0.5324, 0.8766], ["Se", "1a", 0.6435, 0.1465, 0.1062], ["Se", "1a", 0.7098, 0.8253, 0.4944], ["S", "1a", 0.3199, 0.1973, 0.4829]], "relaxed_in": "r²SCAN+rVV10", "starting_structure": "a calculated one from the Open Quantum Materials Database"}, "values": {"net_doping_per_cm3": [1e+18, 1e+19, 1e+20, 1e+21], "seebeck_coefficient_microvolt_per_K": {"300 K": [-417, -229, -82, -36], "600 K": [-510, -322, -146, -61], "900 K": [-219, -371, -198, -80]}, "seebeck_coefficient_with_scattering_by_density_of_states_microvolt_per_K": {"300 K": [-350, -168, -50, 41], "600 K": [-439, -258, -93, 37], "900 K": [-80, -293, -128, 22]}, "seebeck_coefficient_by_axis_microvolt_per_K": {"best conducting": {"300 K": [-408, -220, -86, -43], "600 K": [-516, -330, -152, -68], "900 K": [-205, -379, -207, -86]}, "second": {"300 K": [-424, -236, -78, -35], "600 K": [-503, -314, -140, -61], "900 K": [-180, -367, -193, -81]}, "third": {"300 K": [-421, -232, -83, -24], "600 K": [-509, -323, -144, -49], "900 K": [-282, -364, -192, -70]}}, "conductivity_over_relaxation_time_1e18_per_ohm_m_s": {"300 K": [0.062, 0.63, 6.4, 42], "600 K": [0.063, 0.62, 6.1, 39], "900 K": [0.13, 0.59, 5.5, 35]}, "conductivity_over_relaxation_time_by_axis_1e18_per_ohm_m_s": {"best conducting": {"300 K": [0.071, 0.7, 7.1, 55], "600 K": [0.069, 0.68, 6.9, 51], "900 K": [0.15, 0.67, 6.4, 46]}, "second": {"300 K": [0.064, 0.65, 6.4, 39], "600 K": [0.066, 0.65, 6.0, 37], "900 K": [0.13, 0.59, 5.4, 33]}, "third": {"300 K": [0.053, 0.54, 5.6, 32], "600 K": [0.055, 0.54, 5.3, 30], "900 K": [0.11, 0.51, 4.7, 27]}}, "undoped_seebeck_coefficient_microvolt_per_K": {"300 K": 38, "600 K": -11, "900 K": -13}, "undoped_seebeck_coefficient_with_scattering_by_density_of_states_microvolt_per_K": {"300 K": 196, "600 K": 126, "900 K": 105}, "undoped_seebeck_coefficient_by_axis_microvolt_per_K": {"best conducting": {"300 K": 154, "600 K": 34, "900 K": 9}, "second": {"300 K": 161, "600 K": 71, "900 K": 52}, "third": {"300 K": -265, "600 K": -178, "900 K": -131}}, "undoped_conductivity_over_relaxation_time_1e18_per_ohm_m_s": {"300 K": 9.6e-06, "600 K": 0.0093, "900 K": 0.12}, "undoped_conductivity_over_relaxation_time_by_axis_1e18_per_ohm_m_s": {"best conducting": {"300 K": 1.1e-05, "600 K": 0.011, "900 K": 0.14}, "second": {"300 K": 9.8e-06, "600 K": 0.0096, "900 K": 0.12}, "third": {"300 K": 8.1e-06, "600 K": 0.0075, "900 K": 0.094}}, "undoped_carriers_of_each_sign_per_cm3": {"300 K": 73000000000000.0, "600 K": 7.4e+16, "900 K": 1e+18}, "fermi_level_above_the_conduction_band_bottom_eV": {"300 K": [-0.05, 0.01, 0.14, 0.45], "600 K": [-0.17, -0.05, 0.12, 0.43], "900 K": [-0.28, -0.13, 0.07, 0.39]}, "conductivity_mass_in_electron_masses": {"300 K": [0.45, 0.45, 0.44, 0.67], "600 K": [0.45, 0.45, 0.46, 0.71], "900 K": [0.49, 0.49, 0.51, 0.8]}, "seebeck_mass_in_electron_masses": {"300 K": [0.55, 0.57, 0.62, 1.2], "600 K": [0.61, 0.61, 0.63, 1.0], "900 K": [0.65, 0.65, 0.68, 0.93]}, "highest_power_factor_over_relaxation_time_1e10_W_per_m_K2_s": {"300 K": 5.4, "600 K": 15, "900 K": 25}, "doping_at_that_power_factor_per_cm3": {"300 K": 1e+21, "600 K": 1e+21, "900 K": 4e+20}, "seebeck_coefficient_at_that_power_factor_microvolt_per_K": {"300 K": -36, "600 K": -61, "900 K": -117}, "with_a_coefficient_of_at_least_100_microvolt_per_K": {"highest_power_factor_over_relaxation_time_1e10_W_per_m_K2_s": {"300 K": 4.6, "600 K": 13}, "doping_at_that_power_factor_per_cm3": {"300 K": 5e+19, "600 K": 1e+20}, "seebeck_coefficient_at_that_power_factor_microvolt_per_K": {"300 K": -117, "600 K": -131}}, "gap_of_these_bands_eV": 0.6}, "ground_state": {"method": "r²SCAN+rVV10", "program": "dft", "energy_above_hull_meV_per_atom": 3, "magnetic_order": "none"}, "notes_on_the_results": {"notes": ["The undoped crystal's own electrons and holes change the coefficient by 10 μV/K or more up to 10¹⁹ per cm³ at 900 K, and the second set's often at heavier doping and lower temperature too. Those values hang on the gap, and on giving electrons and holes the same relaxation time. r²SCAN usually makes a gap too narrow. HSE06 gives these bands a gap of 1.13 eV.", "The bands have a gap of 0.60 eV, against a gap of 0.60 eV without spin–orbit coupling.", "Within 0.3 eV of their bottom, the conduction bands have minima at the zone-boundary point k = (0.5, 0.5, −0.5) (one valley) and at Γ (one valley, 0.05 eV higher). Here k is in the reciprocal axes of the conventional cell. Valleys with a barrier of under 15 meV between them count as one.", "The undoped values hang on the gap, and the coefficient above all on the assumption that electrons and holes have the same relaxation time. At 600 and 900 K the two sets disagree even in its sign, so the bands alone don't settle it. At 300 and 600 K they hold only for a perfect crystal, since a real one's defects can outnumber so few carriers. At 300 K the coefficient can be tens of μV/K off, since the sums count no state over 18 kT from the Fermi level.", "The highest power factor is sought among the dopings of 10¹⁷ to 10²¹ per cm³ that give the coefficient the carriers' own sign, and leave the Fermi level within 0.5 eV of the gap. At 300 and 600 K it is still rising at one of those limits. At 300 and 600 K its coefficient is under 100 μV/K in size, so the carriers' own conduction of heat would leave a poor thermoelectric."]}, "run_times": {"this_property": ["r²SCAN single point (8 atoms, 4×4×4 k-mesh): 15 s on 4 vCPUs (AMD EPYC).", "r²SCAN single point (8 atoms, 6×6×6 k-mesh): 13 s on 16 vCPUs (AMD EPYC).", "r²SCAN single point with band energies (8 atoms, 5×5×5 k-mesh, bands at 373 k-points): 25 s on 16 vCPUs (AMD EPYC).", "r²SCAN single point with band energies (8 atoms, 5×5×5 k-mesh, bands at 38 k-points): 31 s on 4 vCPUs (AMD EPYC).", "r²SCAN+SOC single point with band energies, 3 runs (8 atoms, 5×5×5 k-mesh): from 77 s (bands at 112 k-points) to 2.9 min (bands at 140 k-points) on 16 vCPUs (Intel Xeon), summing to 6.0 min.", "BoltzTraP2, band interpolation and Boltzmann transport (8 atoms, 6 bands, 347 irreducible k-points): 6 s on 4 vCPUs (AMD EPYC).", "BoltzTraP2, band interpolation and search for valleys (8 atoms, 6 bands, 347 irreducible k-points): 4 s on 4 vCPUs (AMD EPYC).", "Together these used 1.8 vCPU-hours."]}}